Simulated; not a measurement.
{"formula": "CHCl3", "space_group": "Pnma", "property": "orbital make-up of the electronic states", "method": {"name": "r²SCAN+rVV10, with Löwdin's projections of the states", "program": "our DFT code", "known_error": "In our tests on 61 crystals, our DFT code and VASP agreed within 0.05 eV on a centre and 1 point on a share nine times in ten, but another choice of orbitals often changes a share by 10 to 60% of itself, and typically moves a centre by 0.1 eV, or by 0.3 for an early metal's d and 0.7 for a metal's p."}, "notes": ["Our DFT code projects the states on free atoms' orbitals, made orthogonal by Löwdin's method, and our own script averages over energy, so counts and shares are approximate.", "A shell's centre is the mean energy of the middle 80% of its filled states, over all its element's atoms, and its marks are the means around their 10% and 90% points. Its count includes its share of the bonds, so a formally empty shell has one too.", "Energies are from the valence-band top, and states are counted down to −12 eV, or −17 for C 2p and Cl 3p. A shell may have gaps between its marks, so its centre is a mean and needn't be a level. Weight in a distant band can pull a mark far out, and the centre too.", "The shares of the highest filled and the lowest empty state are means over any states that are degenerate with them. Those within 0.3 eV can differ, since a flatter band nearby can outweigh that state.", "The remaining notes are on the crystal's structure and ground state.", "In a crystal of molecules, the gap in r²SCAN+rVV10 was typically 35 to 45% narrower than by G₀W₀ in our tests."], "caution": "Some of these results are doubtful; see the notes after them.", "values": {"filled_shells": {"C 2p": {"electrons_per_atom": 2.9, "centre_eV": null, "lower_mark_eV": null, "upper_mark_eV": -4.4}, "H 1s": {"electrons_per_atom": 0.7, "centre_eV": -5.72, "lower_mark_eV": -9.6, "upper_mark_eV": -0.5}, "Cl 3p": {"electrons_per_atom": 5.1, "centre_eV": -1.77, "lower_mark_eV": -5.3, "upper_mark_eV": -0.2}}, "shares_within_0.3_eV_of_the_valence_band_top_percent": {"Cl 3p": 98, "H 1s": 1, "C 2p": 1}, "shares_within_0.3_eV_of_the_conduction_band_bottom_percent": {"Cl 3p": 45, "C 2p": 9, "H 1s": 2, "the rest": 44}, "shares_of_the_highest_filled_state_percent": {"Cl 3p": 100}, "shares_of_the_lowest_empty_state_percent": {"Cl 3p": 45, "C 2p": 8, "H 1s": 2, "the rest": 46}}, "structure": {"cell": {"a": 7.252, "b": 9.292, "c": 5.745}, "sites": [["C", "4c", 0.0858, 0.25, 0.0214], ["H", "4c", 0.4403, 0.25, 0.4339], ["Cl", "4c", 0.1027, 0.25, 0.7138], ["Cl", "8d", 0.1877, 0.0941, 0.1431]], "relaxed_in": "r²SCAN+rVV10", "starting_structure": "a measured one from the Crystallography Open Database"}, "ground_state": {"method": "r²SCAN+rVV10", "program": "our DFT code", "energy_above_hull_meV_per_atom": 60, "magnetic_order": "none"}, "notes_on_the_results": {"notes": ["Part of C 2p lies far down, among the s bands, which pull its lower mark down to −14.7 eV, and can pull its centre too, which comes out at −6.93 eV, so neither is given as a value.", "The rest of the states lies in shells that aren't named, such as most elements' outer s, or in no orbital, as between the atoms. At the conduction-band bottom it is so large that the named shells are a poor description.", "The remaining notes are on the crystal's structure and ground state.", "Its volume ends 5% smaller than in the measured structure from which it began. The calculation leaves out thermal and zero-point expansion."]}, "run_times": {"this_property": ["Our DFT code, r²SCAN+rVV10 single point with density of states (20 atoms, 60 k-points, 480-point k-mesh for the density of states): 24 s on 16 vCPUs (AMD EPYC)."]}}